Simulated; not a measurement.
{"formula": "SrRhPdSnSb", "space_group": "P4/nmm", "property": "plasma frequency and Fermi velocity", "method": {"name": "r²SCAN", "program": "The DFT code and BoltzTraP2 26.3.1", "known_error": "In our tests on 28 metals, its plasma frequencies missed the measured ones by 13% in the median and were mostly too high, most of all in the magnets Fe and FeSn, at 1.7 and 2.6 times the measured."}, "notes": ["BoltzTraP2 interpolated the bands from 840 irreducible k-points. The sums over the Fermi surface are at 300 K, without spin–orbit coupling. The plasma frequency is Drude's, unscreened. All electrons are taken to have one mean free path λ, which isn't calculated. Correlations that make electrons heavier are left out.", "These are the figures of the magnetic order that is given, and can change much with that order.", "The remaining notes are on the crystal's structure and ground state.", "The magnetic orders were compared without spin–orbit coupling, which is strong on Rh, and can change which is lowest."], "caution": "The crystal's structure or ground state is in some doubt; see the notes after the results.", "structure": {"origin_choice": 2, "cell": {"a": 4.483, "c": 11.189}, "sites": [["Sr", "2c", 0.25, 0.25, 0.2449], ["Rh", "2a", 0.75, 0.25, 0], ["Pd", "2c", 0.25, 0.25, 0.6386], ["Sn", "2b", 0.75, 0.25, 0.5], ["Sb", "2c", 0.25, 0.25, 0.8767]], "relaxed_in": "r²SCAN", "starting_structure": "a calculated one from the Open Quantum Materials Database"}, "values": {"plasma_frequency_eV": 4.24, "rms_fermi_velocity_1e5_m_per_s": 5.81, "resistivity_times_mean_free_path_1e-16_ohm_m2": 16.3, "lowest_plasma_frequency_eV": 2.39, "highest_plasma_frequency_eV": 4.92, "resistivity_times_mean_free_path_along_best_axis_1e-16_ohm_m2": 12.1, "resistivity_times_mean_free_path_along_worst_axis_1e-16_ohm_m2": 52.1}, "ground_state": {"method": "r²SCAN", "program": "dft", "energy_above_hull_meV_per_atom": 8, "magnetic_order": "antiferromagnetic", "kind_of_order_is_decided_in_this_method": false}, "notes_on_the_results": {"notes": ["The plasma frequency is 4.92 eV in the ab plane and 2.39 along c, with a root mean square of 4.24. On their own k-mesh, these sums have 0.46 states per eV and atom at the Fermi level.", "The resistivity times λ is 12.1 × 10⁻¹⁶ Ω m² in the ab plane and 52.1 along c, with a harmonic mean of 16.3.", "The remaining notes are on the crystal's structure and ground state.", "The magnetic order is undecided, since the lowest states are too close to rank with confidence. DFT often gives a metal weak moments that the real one lacks, so this one's may not be real."]}, "run_times": {"this_property": ["r²SCAN single point with band energies, 11 runs (20 atoms, 256 k-points, spin-polarised): from 44 s (bands at 40 k-points) to 3.7 min (bands at 320 k-points) on 16 vCPUs (AMD EPYC), summing to 26 min.", "BoltzTraP2, band interpolation and Boltzmann transport, 5 runs (20 atoms, 28 bands): from 7 s (40 irreducible k-points) to 11 s (840 irreducible k-points) on 4 vCPUs (AMD EPYC), summing to 41 s.", "Together these used 6.9 vCPU-hours."]}}